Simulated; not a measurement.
{"formula": "WO3", "space_group": "P2_1/c", "property": "vacancy", "of": {"defect": "O vacancy", "site": ["O", "4e", 0.2482, 0.1848, 0.4941], "charge": 0}, "method": {"name": "r²SCAN supercell, relaxed in a fixed cell", "program": "dft", "known_error": "In 25 pure metals the vacancy's energy was 0.3 eV from the measured one on average and up to 1.1 eV off, and O's in twelve oxides 0.8 eV and up to 1.9; no alloy or metallic compound was checked, and of magnetic compounds only two oxides, whose O vacancies were 0.3 and 0.9 eV too high."}, "notes": ["It is in a supercell of 64 atoms that repeats every 10.4 Å.", "In the compound the chemical potential of O is at most its element's, and wherever it is lower, the vacancy costs less by as much.", "Only the neutral defect was calculated, though in a crystal with a gap a charged one may cost less.", "An element's sites are numbered in the order in which the structure lists them.", "The values leave out spin–orbit coupling.", "The remaining notes are on the crystal's structure and ground state.", "The gap in r²SCAN is typically 20 to 30% too narrow, by our tests."], "values": {"formation_energy_with_its_atom_put_in_its_element_eV": 3.79, "element_as": "O₂ molecules", "change_of_net_moment_muB": 0.0}, "structure": {"cell": {"a": 5.285, "b": 5.193, "c": 7.741, "beta": 91.37}, "sites": [["W", "4e", 0.2458, 0.2351, 0.2139], ["O", "4e", 0.0394, 0.5371, 0.2827], ["O", "4e", 0.2482, 0.1848, 0.4941], ["O", "4e", 0.4688, 0.5314, 0.7173]], "relaxed_in": "r²SCAN", "starting_structure": "a calculated one from the Materials Project"}, "ground_state": {"method": "r²SCAN", "program": "dft", "energy_above_hull_meV_per_atom": 0, "magnetic_order": "none"}, "notes_on_the_results": {"notes": ["Of the sites that DFT relaxed, the cheapest is O2. With no atom moved, it would take 6.32 eV in a run without spin, and perhaps less with spin.", "Relaxing moves the nearest atom, W, by 0.62 Å outwards. The only distance that shortens by 0.4 Å or more, to under 3.6 Å, is O–W, from 2.18 to 1.75 Å.", "The crystal's gap in r²SCAN is 2.22 eV, and the vacancy leaves 2.0 electrons in levels about 0.3 eV under the conduction band. In so small a cell, the vacancy's energy can lie 0.5 eV from a lone one's.", "A learned potential (PET-OMat) gave DFT its first guesses, and found no other low minimum by pushing the atoms around this vacancy. From the undistorted crystal, DFT reached the same energy. Also relaxed: O1, 0.39 eV higher (its largest move is O's 0.40 Å and its highest filled level lies about 1.9 eV above the valence band); O3, 0.40 eV higher (its largest move is O's 0.48 Å and its highest filled level lies about 2.0 eV above the valence band)."]}, "run_times": {"this_property": ["The learned potential PET-OMat, relaxations of a supercell with a vacancy (63 atoms, 3 defect positions): 1.7 min on 16 vCPUs (Intel Xeon).", "r²SCAN relaxation in a fixed cell, 7 runs (6 k-points): from 2.6 min (63 atoms, 14 steps) to 7.4 min (63 atoms, 20 steps) on 16 vCPUs, summing to 37 min.", "r²SCAN single point, 16 runs (63 atoms): from 30 s (6 k-points) to 2.1 min (6 k-points, spin-polarised) on 16 vCPUs, summing to 21 min.", "r²SCAN single point, 2 runs (16 atoms): 5 s (24 k-points) and 13 s (108 k-points) on 4 vCPUs (Intel Xeon).", "Together these used 16 vCPU-hours.", "Its runs, timed or not, include those on the perfect crystal, but not any shared ones behind its element's energy."]}}